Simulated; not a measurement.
{"formula": "Ba6Au2I3Br", "space_group": "C2/m", "property": "relaxed structure and formation energy", "method": {"name": "r²SCAN+rVV10", "program": "dft"}, "notes": ["A learned potential took the relaxation's first steps, and DFT finished it. No distortion of lower symmetry was looked for, except any that an order of spins or orbitals brings, so the crystal may be unstable against one.", "The values with spin–orbit coupling rest on a further run, with no atom moved and the spins started along c. All the others leave it out.", "In our tests the cohesive energies of 22 transition metals missed by 0.4 eV per atom on average, and a compound carries its elements' errors in proportion.", "A label such as Ba1 counts that element's sites, in the structure's order.", "The formation energy is relative to bcc Ba, fcc Au, solid I₂ and solid Br₂.", "Its two gaps alone don't show whether spin–orbit coupling has inverted the bands.", "r²SCAN+rVV10 can choose the wrong magnetic order, or give one to a crystal that really has none."], "values": {"formation_energy_eV_per_atom": -1.394, "cohesive_energy_eV_per_atom": 3.63, "band_gap_eV": 0.18, "gap_is_direct": false, "least_direct_gap_eV": 0.27, "density_g_per_cm3": 5.57, "volume_Å3_per_atom": 41.72, "magnetic_order": "antiferromagnetic", "kind_of_order_is_decided_in_this_method": true, "net_moment_μB_per_formula_unit": 0.0, "formation_energy_with_spin_orbit_eV_per_atom": -1.393, "band_gap_with_spin_orbit_eV": 0.09, "dimensions_of_bonding": 3, "is_polar": false, "nearest_neighbours_Å": {"Ba–Au": 3.22, "Ba–Br": 3.4, "Ba–I": 3.57}, "neighbours": {"Ba1": "2 Au at 3.23 Å, 1 Br at 3.40 Å and 3 I (1 at 3.57 and 2 at 3.68 Å)", "Ba2": "2 Au at 3.22 Å, 1 Br at 3.43 Å and 3 I (1 at 3.64, 1 at 3.73 and 1 at 3.74 Å)", "Au": "6 Ba (4 at 3.22 and 2 at 3.23 Å) [octahedron, angles 84 to 92°]", "I1": "6 Ba (2 at 3.57 and 4 at 3.74 Å) [IBa₆ octahedron, angles 79 to 101°]", "I2": "6 Ba (2 at 3.64, 2 at 3.68 and 2 at 3.73 Å) [IBa₆ octahedron, angles 78 to 104°]", "Br": "6 Ba (2 at 3.40 and 4 at 3.43 Å) [BrBa₆ octahedron, angles 85 to 95°]"}, "energy_above_hull_meV_per_atom": null}, "structure": {"cell": {"a": 8.274, "b": 14.298, "c": 8.889, "beta": 107.8}, "sites": [["Ba", "4i", 0.2177, 0, 0.2093], ["Ba", "8j", 0.2472, 0.3237, 0.213], ["Au", "4g", 0, 0.1677, 0], ["I", "2c", 0, 0, 0.5], ["I", "4h", 0, 0.342, 0.5], ["Br", "2b", 0, 0.5, 0]], "relaxed_in": "r²SCAN+rVV10", "before_relaxation": {"source": "a calculated one from the Alexandria database", "space_group": "C2/m", "cell": {"a": 8.333, "b": 14.406, "c": 9.19, "beta": 107.39}, "sites": [["Ba", "4i", 0.2185, 0, 0.2106], ["Ba", "8j", 0.2468, 0.324, 0.2125], ["Au", "4g", 0, 0.1674, 0], ["I", "2c", 0, 0, 0.5], ["I", "4h", 0, 0.34, 0.5], ["Br", "2b", 0, 0.5, 0]]}}, "notes_on_the_results": {"notes": ["The energy above the hull has no value, since the competing phases weren't searched for spins that no one atom holds, which could lower them too. Nor were the elements, so the formation energy may be too low.", "Through its 3 I and 1 Br, each Ba shares edges with 5 Ba, and corners with 10 Ba (Ba–Br/I–Ba 78 to 180°). That count leaves out Au.", "The spin density's absolute value adds up to 3.29 μB per formula unit, and the moments within atomic spheres, without their signs, to 0.26. Before it's relaxed, this state lies 7.8 meV per atom below the one without spin. DFT often gives a crystal a spread spin that the real one lacks, so that spin, and any gap that it opens, may not be real.", "The band gap is indirect, from a point near k = (0.52, 0, −0.56) to the zone-boundary point k = (0, 1, 0). The least direct gap lies at a point near k = (0.52, 0.34, −0.53). Here k is in the reciprocal axes of the conventional cell."], "on_the_method": {"known_error": "On compounds with a large volume per atom in our tests, it missed measured formation enthalpies by 0.06 eV per atom and volumes by 1.7% on average. Its competing phases and elements may have used any of our builds. Put on one zero, their energies agreed within 0.13 meV per atom in nine of ten, but about one magnetic run in fifty ended in another state."}}, "run_times": {"relaxation_and_ground_state": ["The learned potential PET-MAD, first guess at the structure, which DFT may not use (12 atoms): 11 s on 4 vCPUs (AMD EPYC).", "r²SCAN+rVV10 single point (12 atoms, 3×3×3 k-mesh, spin-polarised): 65 s on 4 vCPUs (Intel Xeon).", "r²SCAN+rVV10 single point, 9 runs (light settings): from 9 s (12 atoms, 80 k-points) to 53 s (24 atoms, 42 k-points, spin-polarised) on 16 vCPUs (Intel Xeon), summing to 3.7 min.", "r²SCAN+rVV10 relaxation, 2 runs (12 atoms): 31 s (180 k-points, 2 steps) and 41 s (100 k-points, 6 steps) on 16 vCPUs (Intel Xeon).", "r²SCAN+rVV10 single point, 18 runs: from 36 s (12 atoms, 40 k-points, light settings) to 11 min (12 atoms, 180 k-points, spin-polarised) on 4 vCPUs (Intel Xeon), summing to 61 min.", "r²SCAN+rVV10 relaxation, 2 runs (12 atoms, spin-polarised): 3.4 min (180 k-points, 2 steps) and 3.5 min (100 k-points, 6 steps) on 16 vCPUs (Intel Xeon).", "r²SCAN+rVV10 single point with band energies (12 atoms, 180 k-points, bands at 98 k-points, spin-polarised): 2.3 min on 16 vCPUs (Intel Xeon).", "r²SCAN+rVV10 single point with band energies, 6 runs (12 atoms, spin-polarised): from 2.6 min (3×3×3 k-mesh, bands at 12 k-points) to 11 min (180 k-points, bands at 41 k-points) on 4 vCPUs (Intel Xeon), summing to 35 min.", "r²SCAN+rVV10+SOC single point with band energies, 2 runs (12 atoms, 3×3×3 k-mesh, bands at 12 k-points): 45 to 51 min each on 4 vCPUs (Intel Xeon).", "r²SCAN+rVV10+SOC single point with band energies, 3 runs (12 atoms, 3×3×3 k-mesh): from 15 min (bands at 12 k-points) to 86 min (with a search for the band edges over many further k-points) on 16 vCPUs (Intel Xeon), summing to 2.3 h.", "Together these used 53 vCPU-hours."]}}